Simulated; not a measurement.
{"subject": "Diffusion of one Co adatom on one layer of pseudomorphic Ag on Pt(111)", "series": ["Adatoms on one layer of pseudomorphic Ag on Pt(111), in which the adatom changes", "Co adatoms on Pt(111), with a pseudomorphic cap beneath them, in which the cap changes"], "substrate": "The cell has Ag₁₆Pt₄₈ and one adatom, in 11.08 × 11.08 Å at 60°, and is 22.3 Å high. It was cut from the fcc crystal (a = 3.918 Å in PBEsol), with close-packed rows along x, and its lowest 32 atoms are held. The added element's arrangement is a chosen model, begun on the sites that continue the metal's own stacking, and wasn't compared with others, such as mixed, clustered or misfitted ones. The clean slab was relaxed in each semilocal method, also from one random shake, which found nothing lower by over 0.02 eV. No other reconstruction was tried, whatever the real face does.", "method": {"PBEsol": "Plane-wave PAW in the DFT code, with a cutoff of 420 eV (the middle of a smooth one), 3 × 3 k-points centred on Γ, Gaussian smearing of 0.15 eV extrapolated to zero, and a dipole correction. Spin is collinear, with a free moment. Each site and saddle is converged to 0.03 eV/Å on DFT's own forces, and each saddle's DFT curvature along its path is negative or nearly zero, unless a doubt says otherwise. Forces had an SCF tolerance of 1e-6 eV an atom, which is looser than the default. Each energy had the default, and the program's search for lower electronic states. In a magnetic slab that search keeps the order of the slab's moments.", "r²SCAN+rVV10": "Converged in the same way at its own lattice constant (+0.2%), with a cutoff of 570 eV. Its points began at PBEsol's, and it had no search of its own for other sites or paths.", "RPBE": "Converged in the same way at its own lattice constant (+1.9%), with a cutoff of 420 eV. Its points began at PBEsol's, and it had no search of its own for other sites or paths.", "search": "The learned potential PET-OMat-S v1.0.0, corrected to this case's 15 PBEsol points, proposed the structures. From 6 unlike places it found 2 sites and traced 1 path between sites, and 4 exchanges with one surface atom, of which DFT followed the lowest if it came within about 0.6 eV of the hops. Every energy here is DFT's, but which sites a saddle joins, and the stability of each point in other directions, rest on that corrected potential. An exchange that DFT didn't follow can still end far below the adatom's lowest site.", "left_out": "The energies have no zero-point or thermal part, and no spin–orbit coupling. The cell is neutral, and the surface has no defects but those named."}, "known_errors": ["No measurement on a strained, capped, alloyed or partly covered metal was compared. Against 87 measured barriers on flat faces, mostly of metals, r²SCAN+rVV10's median error is 26% (0.08 eV), more often too high than too low, which misses our mark of 20%. Between cases that share an adatom or a substrate and differ by over 0.1 eV, it has the right order in 169 of 186 pairs, with a mean error of 47% of the mean difference. The measurements have errors too, and those of different laboratories sometimes differ severalfold. On the 67 that all three have, the median errors are 25% in r²SCAN+rVV10, 26% in PBEsol and 19% in RPBE.", "Against 26 measured adsorption energies of metal atoms, nearly all on metals, r²SCAN+rVV10's median error is 26% (0.53 eV; always guessing the measured median gives 15%), and it binds too strongly in 21. That misses our mark of 10%.", "A harder search from other starts, begun on another potential, was made for 24 random cases of this sort. It changed none of 31 barriers by over 0.03 eV, and 2 more had a value in only one of the searches. Rearranged structures are only met by chance, and it met one over 0.1 eV below the usual search's lowest in 1 of those cases. In one its lowest site was 1.6 eV (20%) higher.", "In 15 random cases on flat metals, two more layers with a finer k-mesh and more vacuum changed barriers by a mean of 0.01 eV (2% of their mean size) and at most 0.03 eV, and adsorption energies by a mean of 0.04 eV (1% or less of their mean size) and at most 0.14 eV. In 1 case the larger cell gave no barrier. In one more the two cells' lowest sites were unlike structures, 2.8 eV apart.", "In 11 random cases on flat metals, a wider cell changed barriers by a mean of 0.01 eV (3% of their mean size) and at most 0.07 eV, and adsorption energies by a mean of 0.04 eV (1% of their mean size) and at most 0.11 eV. In one more the two cells' lowest sites were unlike structures, 1.1 eV apart."], "meanings": "An adsorption energy is from the clean slab and the free atom, and is negative where the atom binds. A barrier for hopping is the highest saddle on the lowest route that was found from the adatom's lowest site to a copy of it, less that site's energy. A structure counts as rearranged, and not as a site, if an atom of the slab has left its place, or if the adatom lies over 2 Å below where it would touch the slab from above (by covalent radii).", "doubts": ["Some of these results are doubtful; see the notes after them."], "energies_eV": {"barrier for hopping, in the easiest direction": {"PBEsol": 0.071, "r²SCAN+rVV10": 0.053, "RPBE": 0.037}, "adsorption energy": {"PBEsol": -2.975, "r²SCAN+rVV10": -2.815, "RPBE": -2.04}}, "agreement_between_methods": ["The barrier for hopping spans 0.034 eV among these 3 methods, or 63% of their mean size.", "The adsorption energy spans 0.935 eV among these 3 methods, or 36% of their mean size.", "They agree on the sign of each energy that more than one of them gives."], "rates_per_second": {"about": "At 25, 100, 250 and 400 °C, for crossing one copy of that saddle from the site that its barrier counts from, by transition-state theory with no tunnelling or recrossing. Every method takes PBEsol's prefactors, which treat the adatom alone, on a held slab, as a quantum harmonic oscillator. The prefactors haven't been checked against measurements, and an error of 0.1 eV in a barrier changes a rate 49-fold at 25 °C and 5.6-fold at 400 °C.", "hopping, in the easiest direction": {"prefactor": "2.3e12, 2.3e12, 2.3e12, 2.3e12 (from vibrations of 2.9, 2.9 and 5.7 THz at the site, and 3.8 and 5.7 THz across the saddle)", "note": "The barrier is under 3 kT from 25 °C in PBEsol, r²SCAN+rVV10 and RPBE. The motion is then no longer by separate hops, and the rate is only a scale.", "PBEsol": "1.4e11, 2.5e11, 4.7e11, 6.7e11", "r²SCAN+rVV10": "2.9e11, 4.4e11, 7.0e11, 9.1e11", "RPBE": "5.4e11, 7.2e11, 1.0e12, 1.2e12", "fastest_over_slowest": "3.8, 2.9, 2.1, 1.8"}}, "routes_in_PBEsol": {"barrier for hopping, in the easiest direction": "Routes of this height span the whole plane. On the corrected potential one of them has 2 moves, of 1.6 and 1.6 Å, and advances by (-2.8, 0.0) Å."}, "sites_and_saddles_in_PBEsol": {"lowest site": {"place": "an fcc hollow (above no atom of the second layer)", "nearest_neighbours_A": "3 Ag at 2.51", "height_over_the_clean_slab's_outermost_atom_A": 1.88, "most_displaced_atom_of_the_slab": "Ag, by 0.04 Å", "adatom's_Bader_charge_e": 0.28, "adatom's_Hirshfeld_moment_muB": 2.16, "cell's_moment_muB": 2.41, "change_in_the_work_function_eV": -0.37, "atoms_around_the_adatom_A": "Co 0.00 0.00 0.00; Ag -1.41 -0.82 -1.91; Ag 1.42 -0.82 -1.91; Ag 0.00 1.63 -1.91; Ag -2.76 1.60 -1.85; Ag 0.00 -3.19 -1.86; Ag 2.77 1.60 -1.85"}, "saddle of the hop": {"energy_over_the_lowest_site_eV": 0.071, "place": "a bridge", "nearest_neighbours_A": "2 Ag at 2.46, 2 Ag at 2.94", "height_over_the_clean_slab's_outermost_atom_A": 1.89, "most_displaced_atom_of_the_slab": "Ag, by 0.13 Å", "adatom's_Bader_charge_e": 0.27, "adatom's_Hirshfeld_moment_muB": 2.18, "cell's_moment_muB": 2.36, "change_in_the_work_function_eV": -0.36, "adatom's_rough_share_of_the_motion_along_the_path": 0.96, "atoms_around_the_adatom_A": "Co 0.00 0.00 0.00; Ag 1.46 0.00 -1.98; Ag -1.46 0.00 -1.98; Ag 0.00 -2.34 -1.77; Ag 0.00 2.34 -1.78; Ag -2.78 -2.41 -1.87; Ag 2.78 -2.41 -1.87; Ag -2.78 2.41 -1.88; Ag 2.78 2.41 -1.88"}, "other site 1": {"energy_over_the_lowest_site_eV": 0.009, "place": "an hcp hollow (above an atom of the second layer)", "nearest_neighbours_A": "3 Ag at 2.52", "height_over_the_clean_slab's_outermost_atom_A": 1.9, "most_displaced_atom_of_the_slab": "Ag, by 0.04 Å", "adatom's_Bader_charge_e": 0.28, "adatom's_Hirshfeld_moment_muB": 2.16, "cell's_moment_muB": 2.38, "change_in_the_work_function_eV": -0.37, "atoms_around_the_adatom_A": "Co 0.00 0.00 0.00; Ag 1.41 0.81 -1.92; Ag -1.41 0.81 -1.92; Ag 0.00 -1.63 -1.92; Ag 0.00 3.19 -1.86; Ag 2.77 -1.60 -1.86; Ag -2.77 -1.60 -1.86"}}, "clean_surface": {"work_function_eV": {"PBEsol": 4.84, "r²SCAN+rVV10": 4.78, "RPBE": 4.47}, "top_layer's_d_band_centre_from_the_Fermi_level_eV": {"PBEsol": {"Ag": -3.89}}, "largest_Hirshfeld_moment_of_an_atom_muB": {"PBEsol": 0.0, "r²SCAN+rVV10": 0.28, "RPBE": 0.0}}, "free_atom": {"moment_muB": {"PBEsol": 3.0, "r²SCAN+rVV10": 3.0, "RPBE": 3.0}}, "notes_on_the_results": {"doubts": ["The clean slab is magnetic in r²SCAN+rVV10 (up to 0.28 μB on an atom), but not in PBEsol and RPBE. That magnetism may be an error of the functional, which its values then carry."]}, "run_times": ["r²SCAN+rVV10 relaxation of a bulk metal in the DFT code (1 atoms): 10 s on 8 vCPUs (AMD EPYC).", "r²SCAN+rVV10 relaxation of a clean slab (64 atoms): 1,528 s on 16 vCPUs (AMD EPYC).", "PBEsol relaxation of a bulk metal in the DFT code (1 atoms): 7 s on 8 vCPUs (AMD EPYC).", "PBEsol relaxation of a clean slab, 2 runs (64 atoms): 36 to 201 s each on 16 vCPUs (AMD EPYC).", "search for sites and paths on the learned potential PET-OMat-S v1.0.0 (65 atoms): 87 s on 8 vCPUs (AMD EPYC).", "PBEsol single points that steer the search in the DFT code, 5 runs (65 atoms): 182 to 300 s each on 16 vCPUs (AMD EPYC, Intel Xeon).", "search for sites and paths on the learned potential PET-OMat-S v1.0.0, corrected to the DFT points so far, 2 runs (65 atoms): 85 to 171 s each on 8 vCPUs (AMD EPYC).", "PBEsol points that settle a minimum, and its search for lower states, in the DFT code, 2 runs (65 atoms): 278 to 464 s each on 16 vCPUs (AMD EPYC, Intel Xeon).", "PBEsol points that settle a saddle, and its search for lower states, in the DFT code (65 atoms): 857 s on 16 vCPUs (Intel Xeon).", "PBEsol single point of a clean slab, with the search for lower states, in the DFT code (64 atoms): 176 s on 16 vCPUs (AMD EPYC).", "PBEsol states of a free atom in the DFT code (1 atoms): 26 s on 8 vCPUs (AMD EPYC).", "PBEsol single points for the adatom's vibrations in the DFT code, 2 runs (65 atoms): 690 to 1,039 s each on 16 vCPUs (AMD EPYC, Intel Xeon).", "r²SCAN+rVV10 single point of a clean slab, with the search for lower states, in the DFT code (64 atoms): 510 s on 16 vCPUs (AMD EPYC).", "r²SCAN+rVV10 states of a free atom in the DFT code (1 atoms): 275 s on 8 vCPUs (AMD EPYC).", "r²SCAN+rVV10 points that settle a minimum, and its search for lower states, in the DFT code, 2 runs (65 atoms): 1,178 to 2,177 s each on 16 vCPUs (AMD EPYC).", "r²SCAN+rVV10 points that settle a saddle, and its search for lower states, in the DFT code (65 atoms): 3,058 s on 16 vCPUs (AMD EPYC).", "RPBE relaxation of a bulk metal in the DFT code (1 atoms): 8 s on 8 vCPUs (AMD EPYC).", "RPBE relaxation of a clean slab, 2 runs (64 atoms): 39 to 215 s each on 16 vCPUs (AMD EPYC).", "RPBE single point of a clean slab, with the search for lower states, in the DFT code (64 atoms): 204 s on 16 vCPUs (AMD EPYC).", "RPBE states of a free atom in the DFT code (1 atoms): 30 s on 8 vCPUs (AMD EPYC).", "RPBE points that settle a minimum, and its search for lower states, in the DFT code, 2 runs (65 atoms): 616 to 887 s each on 16 vCPUs (Intel Xeon).", "RPBE points that settle a saddle, and its search for lower states, in the DFT code (65 atoms): 933 s on 16 vCPUs (AMD EPYC)."]}